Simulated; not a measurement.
{"formula": "FeNpBr6", "space_group": "P-31m", "property": "magnetic ground state among collinear orders", "method": {"name": "r²SCAN+U+rVV10 (U = 2.5 eV on Fe)", "program": "dft", "known_error": "On oxides and halides with a U in our tests, it told rightly whether a magnet has a net moment or is an antiferromagnet in 158 of 184, missed measured ordered moments by 0.3 μB on average, and gave an order to 10 of 11 that really have none."}, "notes": ["The moments are spins alone, and a site's is that within a sphere whose radius is about 0.4 of its atom's shortest bond.", "The values with spin–orbit coupling rest on a further run, with no atom moved and the spins started along c. All the others leave it out. A small change in an actinide's spin doesn't show that the coupling matters little.", "A partly filled 5f shell has several states in r²SCAN, and a calculation can end in one that is up to 0.1 eV per atom above the lowest, with another gap and another ranking of the magnetic orders.", "The moments on neptunium are the spins alone, without the orbital moment, which opposes the spin and is usually as large or larger. The real moments on neptunium, and their order, may be quite different, or they may vanish.", "The fillings of the 5f orbitals in these states weren't compared, so some of the difference between them may not be a coupling of the spins.", "r²SCAN puts the filled 5f levels of neptunium too high and the empty ones too low, so the real gap may be much wider than r²SCAN's, as it was by 1.5 to 2 eV in our tests of three dioxides."], "caution": "Some of these results are doubtful; see the notes after them.", "values": {"magnetic_order": "antiferromagnetic", "kind_of_order_is_decided_in_this_method": true, "net_moment_μB_per_formula_unit": 0.0, "site_moments_μB": {"Fe": [3.66, -3.66], "Np": [3.0, -3.0], "Br": [0.06, -0.06]}, "with_spin_orbit": {"sizes_of_spin_moments_μB": {"Fe": 3.65, "Np": 2.85}}, "without_it_on_the_same_k_points": {"sizes_of_spin_moments_μB": {"Fe": 3.66, "Np": 3.0}}, "list_of_orders": [{"order": "the ground state's order (spins opposed in all of the Fe–Np pairs at 3.29 Å and 2/3 of the Fe–Fe pairs at 6.67 Å)", "energy_meV_per_magnetic_atom": -21}, {"order": "Fe opposed to Np (spins opposed in all of the Fe–Np pairs at 3.29 Å and none of the Fe–Fe pairs at 6.67 Å)", "energy_meV_per_magnetic_atom": -19.9}, {"order": "parallel spins", "energy_meV_per_magnetic_atom": 0}]}, "structure": {"cell": {"a": 6.672, "c": 6.571}, "sites": [["Fe", "1a", 0, 0, 0], ["Np", "1b", 0, 0, 0.5], ["Br", "6k", 0.321, 0, 0.2338]], "relaxed_in": "r²SCAN+U+rVV10 (U = 2.5 eV on Fe)", "starting_structure": "a calculated one from the Alexandria database"}, "ground_state": {"method": "r²SCAN+U+rVV10", "program": "dft", "energy_above_hull_meV_per_atom": 0}, "notes_on_the_results": {"notes": ["By their coarse meshes of k-points, the list's energies can be several meV off.", "The crystal's relaxation began in space group C2/m with 8 atoms in the primitive cell, and ended within 0.03 Å of the higher symmetry of space group P-31m.", "Spins are opposed in all of the Fe–Np pairs at 3.29 Å. The spins form alternating (102) layers, 2.9 Å apart.", "This is the lowest state found from 12 collinear starts. The list's distances and energies, per Fe or Np atom, are from rougher runs with fewer k-points, on the structure relaxed from parallel spins. With the two compared states relaxed and with the full k-points, this state lies 21 meV per Fe or Np atom below parallel spins. The list leaves out further states, from +51 up.", "The electrons with a U may settle in several states, and this is the lowest that a search found in this cell."]}}